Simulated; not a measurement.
{"material": "amorphous SiO₂/largely crystalline HfO₂ with an oxide layer of 50% Nd and 50% Sc", "family": "dipole layers between amorphous silica and largely crystalline hafnia", "design": {"dopant": "Sc", "codopant": "Nd", "share": 50}, "added_cations_1e14_per_cm2": {"Nd": 3.63, "Sc": 3.63}, "method": "Learned potentials made this structure. NEP89 quenched the two films, and PET-MAD relaxed them, and then, with every mass set to 25 u, melted the middle of the stack at 5000 K, held it at 3200 K for 4.5 ps, cooled it to 1400 K in 9 ps and then to 100 K, and relaxed it. r²SCAN in our DFT code at 500 eV (PAW, Γ point, dipole correction) then relaxed it for up to 12 steps, towards 0.12 eV/Å. Atoms tagged 0 stayed where the potentials put them, and those tagged 2 moved as one body. The undoped stacks' and crystalline oxides' values were calculated beforehand in our DFT code, with the same PAW files. A threshold shift is the vacuum step of a blank, which is the same stack with a layer of HfO₂, less this stack's. The learned potential is poor for open 4f shells, so it melted La in place of Nd, and only the DFT relaxation tells the two apart. There Nd is trivalent, with its 4f electrons held in the core, so their levels are left out of the gap.", "check_against_measurements": "This method missed its check: for six elements, differences between mean shifts were 0.32 V off, where 0.25 was allowed and predicting no change gives 0.44. That supports a large change's direction, and not its size. The other quantities are unchecked. No measured shift was compared for Nd. Measured with Sc alone, in other stacks: −0.05 V for a whole film of its oxide, with fixed charge taken out (Adachi et al., ECS Transactions 11(4), 157, 2007).", "limits": "There is no silicon channel, gate metal or fixed charge, and the layer was put at the interface by hand. The potentials have no explicit long-range electrostatics. PET-MAD's energies favour large dipoles more than r²SCAN's do, so it probably exaggerates differences between layers. The slab's free faces can set its gap. The melt's height is fixed by an assumed volume for each oxide, which the added thickness mostly repeats.", "note": "This is one small glass. Its step scatters from glass to glass by 0.6 to 1.2 V, depending on the layer, so only the mean of many is a prediction. A state's shares are as our DFT code divides it among the atoms, and another division would give other shares.", "caution": "Some of these results are doubtful; see the notes after them.", "zero_of_the_shifts": "The blank only adds HfO₂ to HfO₂, which should shift nothing, yet its vacuum step lies 0.26 ± 0.05 V from that of the stack with no layer, for an unknown cause. So the zero of these shifts is unsure by about that much, and those from the blank were mostly more negative than the measured ones.", "threshold_shift_of_all_cells_V": {"mean": -0.433, "standard_error": 0.063, "cells": 128, "mean_from_the_stack_with_no_layer": -0.168}, "r2SCAN": {"vacuum_step_hafnia_less_silica_eV": -1.876, "slab_gap_eV": 3.884, "highest_filled_state_shares": {"O": 0.95, "Si": 0.02, "Hf": 0.0, "Nd": 0.01, "Sc": 0.02}, "lowest_empty_state_shares": {"O": 0.4, "Si": 0.0, "Hf": 0.6, "Nd": 0.0, "Sc": 0.0}, "threshold_shift_V": 0.258, "largest_force_left_eV_per_angstrom": 0.105, "dopants": {"Nd": {"effective_coordination_number": 5.66, "oxygen_bond_angstrom": 2.397, "share_of_its_oxygens_on_Si": 0.52, "share_of_its_oxygens_on_Hf": 0.43}, "Sc": {"effective_coordination_number": 4.76, "oxygen_bond_angstrom": 2.072, "share_of_its_oxygens_on_Si": 0.63, "share_of_its_oxygens_on_Hf": 0.42}}, "Si_O_Si_bridges": 40, "oxygens_on_one_Si": 16, "O_O_bonds": 0}, "structure_from_the_learned_potentials": {"cell_angstrom": [10.5, 10.5, 29.0], "elements": "O O O O Si O Si O O O O O Si O O Si Si Si O Si Si O O O Si O Si O O Si O O O Si O O O O O Si Si O O Si O O O O O Si Si O O O O O O Si Si O Si O O O Si Si O O Si O O Si O O Hf Hf O O O O O O O O O Hf Hf O Hf O Hf Hf Hf Hf O O Hf O Hf O O O O O O O O Hf Hf O Hf Hf Hf O O O Hf O O O O O O Hf O Hf O O O O O O Hf Hf O O O Hf O O O O Hf Hf O O Nd Sc O O O Nd Nd O Sc O Sc O O O O Nd Sc O", "tags": "10110000110111101011100100001110110111110001000101110100000011100101001011211212112221121211122221221211121222221122222121121111121221211112221211111111111111111111", "positions_angstrom": [[4.05, 8.673, 9.785], [8.443, 6.073, 7.892], [7.04, 2.802, 14.223], [5.447, 4.852, 14.784], [9.724, 2.888, 8.373], [2.887, 0.908, 8.077], [4.263, 3.494, 7.045], [10.034, 6.24, 5.882], [0.834, 8.78, 10.213], [1.043, 9.569, 13.415], [4.219, 4.968, 6.378], [10.124, 6.514, 10.22], [3.517, 1.787, 9.382], [5.186, 6.377, 10.454], [4.033, 3.091, 13.055], [7.697, 0.242, 5.903], [9.075, 1.659, 11.176], [8.454, 5.959, 6.258], [5.236, 9.706, 11.947], [2.851, 2.113, 12.544], [6.601, 6.037, 11.261], [3.634, 6.554, 8.24], [2.22, 6.694, 6.076], [8.95, 9.291, 13.163], [1.938, 1.7, 6.991], [7.77, 4.581, 5.668], [6.352, 8.117, 6.162], [4.83, 7.526, 6.018], [7.724, 5.444, 10.222], [5.024, 9.827, 10.343], [10.066, 0.908, 14.411], [3.028, 2.708, 6.289], [8.911, 8.893, 9.138], [9.065, 5.627, 9.346], [8.655, 2.882, 7.185], [9.267, 1.895, 9.569], [5.543, 7.847, 17.6], [2.79, 2.01, 10.848], [9.169, 3.032, 12.008], [10.143, 10.391, 13.137], [7.491, 9.409, 8.546], [9.236, 10.458, 5.459], [0.541, 7.594, 7.976], [1.568, 8.022, 13.596], [6.641, 9.567, 5.43], [3.904, 3.24, 8.637], [10.012, 4.357, 9.007], [6.593, 9.539, 9.892], [6.643, 8.289, 7.745], [3.877, 7.038, 9.763], [6.449, 1.732, 15.324], [0.83, 7.175, 12.409], [7.672, 0.173, 7.537], [0.84, 7.576, 14.975], [0.144, 10.117, 7.744], [0.609, 8.67, 5.575], [5.844, 3.1, 6.874], [0.024, 8.908, 8.824], [0.727, 7.261, 6.376], [7.322, 1.73, 5.35], [0.961, 7.23, 10.789], [7.767, 0.784, 11.494], [2.449, 6.676, 10.476], [1.306, 0.767, 5.819], [0.179, 10.134, 6.113], [6.67, 4.385, 13.806], [0.671, 2.4, 7.792], [9.652, 5.878, 16.207], [3.73, 6.478, 6.642], [7.495, 7.1, 5.616], [4.749, 0.796, 9.771], [7.357, 3.101, 6.257], [7.817, 10.178, 18.744], [5.106, 0.25, 17.865], [7.39, 7.239, 23.222], [1.211, 6.203, 16.499], [4.463, 3.754, 18.099], [8.538, 1.989, 23.649], [2.542, 2.333, 16.191], [8.864, 3.74, 21.836], [2.206, 2.192, 19.221], [10.374, 9.069, 19.981], [3.288, 5.485, 23.647], [0.89, 3.736, 21.644], [0.851, 8.988, 23.602], [1.127, 0.357, 19.443], [3.757, 1.95, 17.753], [8.539, 8.987, 23.65], [5.875, 3.807, 19.442], [6.139, 3.741, 21.637], [6.16, 0.39, 19.588], [1.313, 4.004, 19.578], [3.783, 9.051, 18.027], [7.39, 3.739, 23.223], [3.294, 8.992, 23.646], [6.098, 8.99, 23.591], [4.73, 8.991, 22.116], [2.476, 0.146, 17.795], [9.982, 8.989, 22.127], [3.293, 1.989, 23.645], [10.334, 0.186, 17.794], [3.609, 3.739, 21.829], [6.227, 8.184, 14.773], [0.161, 7.297, 18.059], [3.176, 0.673, 13.357], [3.614, 7.24, 21.836], [2.625, 5.281, 15.405], [4.729, 1.991, 22.116], [7.393, 0.238, 23.223], [0.849, 1.99, 23.604], [9.981, 1.99, 22.128], [2.143, 3.738, 23.226], [8.796, 1.661, 18.163], [10.153, 1.84, 19.871], [8.862, 7.242, 21.831], [6.093, 5.49, 23.594], [2.143, 7.239, 23.227], [6.14, 7.238, 21.635], [0.892, 7.242, 21.643], [5.077, 5.592, 20.055], [3.613, 0.242, 21.829], [9.075, 3.454, 17.547], [8.171, 7.337, 18.976], [2.148, 0.238, 23.228], [0.876, 4.668, 17.762], [9.251, 8.84, 18.203], [7.245, 2.179, 19.32], [2.353, 5.593, 19.933], [4.831, 1.926, 19.98], [0.845, 5.493, 23.595], [5.196, 8.962, 19.887], [8.536, 5.492, 23.646], [4.727, 5.488, 22.118], [6.246, 7.088, 19.386], [6.097, 1.992, 23.59], [2.466, 9.035, 19.67], [10.118, 5.306, 19.963], [9.156, 5.372, 18.129], [8.404, 8.756, 16.377], [8.866, 0.239, 21.837], [0.892, 0.238, 21.647], [6.141, 0.238, 21.637], [1.447, 7.329, 19.63], [9.977, 5.492, 22.122], [10.298, 0.669, 11.727], [3.176, 8.014, 13.643], [1.656, 0.379, 15.535], [4.454, 9.745, 13.865], [5.073, 2.298, 15.964], [6.106, 0.286, 14.624], [6.269, 4.82, 12.291], [9.882, 3.283, 14.023], [8.572, 7.296, 14.494], [7.13, 5.142, 18.58], [7.307, 9.448, 11.974], [7.205, 7.36, 11.983], [6.55, 9.518, 16.262], [2.696, 7.325, 17.56], [1.519, 2.696, 13.295], [8.114, 5.068, 14.084], [3.876, 9.364, 15.902], [4.462, 6.841, 15.554], [3.707, 3.562, 14.917], [7.527, 1.246, 16.465]]}, "structure_after_r2SCAN": {"cell_angstrom": [10.5, 10.5, 29.0], "elements": "O O O O Si O Si O O O O O Si O O Si Si Si O Si Si O O O Si O Si O O Si O O O Si O O O O O Si Si O O Si O O O O O Si Si O O O O O O Si Si O Si O O O Si Si O O Si O O Si O O Hf Hf O O O O O O O O O Hf Hf O Hf O Hf Hf Hf Hf O O Hf O Hf O O O O O O O O Hf Hf O Hf Hf Hf O O O Hf O O O O O O Hf O Hf O O O O O O Hf Hf O O O Hf O O O O Hf Hf O O Nd Sc O O O Nd Nd O Sc O Sc O O O O Nd Sc O", "tags": "10110000110111101011100100001110110111110001000101110100000011100101001011211212112221121211122221221211121222221122222121121111121221211112221211111111111111111111", "positions_angstrom": [[4.035, 8.789, 9.585], [8.443, 6.073, 7.892], [7.091, 2.975, 13.934], [5.556, 5.024, 14.665], [9.724, 2.888, 8.373], [2.887, 0.908, 8.077], [4.263, 3.494, 7.045], [10.034, 6.24, 5.882], [0.847, 8.824, 10.2], [1.143, 9.821, 13.159], [4.219, 4.968, 6.378], [10.187, 6.507, 10.221], [3.489, 1.815, 9.354], [5.249, 6.602, 10.374], [3.888, 3.407, 12.805], [7.697, 0.242, 5.903], [8.996, 1.779, 11.124], [8.454, 5.959, 6.258], [5.136, 9.715, 11.808], [2.767, 2.323, 12.411], [6.642, 6.219, 11.165], [3.634, 6.554, 8.24], [2.22, 6.694, 6.076], [9.053, 9.399, 12.958], [1.938, 1.7, 6.991], [7.77, 4.581, 5.668], [6.352, 8.117, 6.162], [4.83, 7.526, 6.018], [7.757, 5.532, 10.202], [5.026, 9.89, 10.218], [10.039, 1.042, 14.246], [3.028, 2.708, 6.289], [8.912, 8.866, 9.112], [9.1, 5.648, 9.333], [8.655, 2.882, 7.185], [9.144, 1.923, 9.514], [5.698, 8.022, 17.137], [2.682, 2.074, 10.76], [9.129, 3.175, 11.898], [10.174, 10.554, 12.952], [7.491, 9.409, 8.546], [9.236, 10.458, 5.459], [0.541, 7.594, 7.976], [1.634, 8.281, 13.438], [6.641, 9.567, 5.43], [3.904, 3.24, 8.637], [10.012, 4.357, 9.007], [6.611, 9.629, 9.877], [6.643, 8.289, 7.745], [3.891, 7.159, 9.706], [6.509, 1.823, 14.925], [0.82, 7.308, 12.398], [7.672, 0.173, 7.537], [0.964, 7.992, 14.875], [0.144, 10.117, 7.744], [0.609, 8.67, 5.575], [5.844, 3.1, 6.874], [0.024, 8.908, 8.824], [0.727, 7.261, 6.376], [7.322, 1.73, 5.35], [0.991, 7.281, 10.77], [7.713, 0.909, 11.55], [2.509, 6.788, 10.503], [1.306, 0.767, 5.819], [0.179, 10.134, 6.113], [6.716, 4.567, 13.62], [0.671, 2.4, 7.792], [9.864, 6.019, 15.71], [3.73, 6.478, 6.642], [7.495, 7.1, 5.616], [4.756, 0.895, 9.758], [7.357, 3.101, 6.257], [7.989, 10.35, 18.28], [5.267, 0.413, 17.442], [7.524, 7.446, 22.733], [1.38, 6.402, 16.116], [4.631, 3.95, 17.598], [8.671, 2.196, 23.161], [2.607, 2.654, 15.945], [8.998, 3.948, 21.348], [2.363, 2.369, 18.864], [10.525, 9.278, 19.508], [3.421, 5.693, 23.158], [1.024, 3.944, 21.155], [0.985, 9.196, 23.113], [1.274, 0.559, 18.979], [3.91, 2.119, 17.382], [8.673, 9.194, 23.161], [6.033, 4.013, 18.942], [6.272, 3.948, 21.148], [6.344, 0.591, 19.112], [1.453, 4.188, 19.121], [3.933, 9.251, 17.634], [7.524, 3.946, 22.734], [3.427, 9.2, 23.157], [6.231, 9.198, 23.102], [4.863, 9.198, 21.628], [2.622, 0.347, 17.365], [10.115, 9.197, 21.639], [3.426, 2.197, 23.157], [10.492, 0.379, 17.307], [3.743, 3.946, 21.34], [6.395, 8.374, 14.338], [0.287, 7.427, 17.663], [3.22, 0.95, 13.257], [3.747, 7.447, 21.348], [2.782, 5.585, 15.004], [4.863, 2.198, 21.627], [7.527, 0.445, 22.734], [0.982, 2.198, 23.116], [10.114, 2.197, 21.64], [2.276, 3.945, 22.738], [8.95, 1.839, 17.678], [10.279, 2.066, 19.368], [8.996, 7.45, 21.343], [6.226, 5.697, 23.105], [2.276, 7.446, 22.738], [6.273, 7.445, 21.146], [1.026, 7.449, 21.154], [5.236, 5.789, 19.562], [3.746, 0.449, 21.341], [9.203, 3.576, 16.873], [8.325, 7.513, 18.512], [2.281, 0.446, 22.739], [0.97, 4.815, 17.315], [9.421, 9.006, 17.74], [7.412, 2.379, 18.836], [2.48, 5.78, 19.483], [4.992, 2.13, 19.487], [0.979, 5.701, 23.106], [5.359, 9.148, 19.424], [8.669, 5.699, 23.157], [4.86, 5.696, 21.63], [6.412, 7.281, 18.912], [6.23, 2.199, 23.101], [2.618, 9.275, 19.273], [10.212, 5.423, 19.484], [9.322, 5.501, 17.623], [8.547, 8.854, 15.958], [8.999, 0.446, 21.348], [1.025, 0.445, 21.158], [6.274, 0.446, 21.148], [1.633, 7.544, 19.169], [10.11, 5.7, 21.633], [10.28, 0.825, 11.554], [3.233, 8.2, 13.4], [1.688, 0.754, 15.175], [4.427, 9.973, 13.643], [5.102, 2.315, 15.539], [6.266, 0.397, 14.146], [6.206, 5.008, 12.158], [9.779, 3.428, 13.94], [8.722, 7.419, 14.116], [7.309, 5.305, 18.09], [7.194, 9.623, 12.135], [7.298, 7.501, 11.905], [6.732, 9.65, 15.863], [2.855, 7.505, 17.228], [1.427, 2.752, 13.237], [8.163, 5.222, 13.858], [4.012, 9.516, 15.573], [4.589, 7.092, 15.156], [3.785, 3.823, 14.696], [7.591, 1.344, 16.056]]}, "notes_on_the_results": {"known_limit": "Where our DFT code holds a lanthanide's 4f shell in the core, it uses pslibrary's PAW files with an added f projector. That projector was set by agreement with VASP, so a repeat in VASP isn't wholly independent. "}, "run_times": ["melt and quench of 2 cells with the learned potential PET-MAD, 64 runs (164 atoms): 2,202 to 6,378 s each on 4 vCPUs (AMD EPYC, Intel Xeon).", "r²SCAN relaxation in our DFT code, 128 runs (164 atoms): 132 to 704 s each on 16 vCPUs (AMD EPYC, Intel Xeon).", "HSE06 single point in our DFT code, 4 runs (164 atoms): 435 to 778 s each on 16 vCPUs (AMD EPYC)."]}